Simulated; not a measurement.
{"formula": "Na3Mn2CrS6", "space_group": "C2/m", "property": "magnetic ground state among collinear orders", "method": {"name": "r²SCAN", "program": "dft", "known_error": "On insulators without a U in our tests, it told rightly whether a magnet has a net moment or is an antiferromagnet in 124 of 135, missed measured ordered moments by 0.4 μB on average, and gave an order to 9 of 22 that really have none. Its competing phases and elements may have used any of our builds. Put on one zero, their energies agreed within 0.13 meV per atom in nine of ten, but about one magnetic run in fifty ended in another state."}, "notes": ["The moments are spins alone, and a site's is that within a sphere whose radius is about 0.4 of its atom's shortest bond.", "A label such as S2 counts that element's sites, in the structure's order."], "caution": "Some of these results are doubtful; see the notes after them.", "structure": {"cell": {"a": 6.409, "b": 10.521, "c": 6.881, "beta": 109.4}, "sites": [["Na", "2a", 0, 0, 0], ["Na", "4g", 0, 0.3322, 0], ["Mn", "4h", 0, 0.1696, 0.5], ["Cr", "2d", 0, 0.5, 0.5], ["S", "4i", 0.2306, 0, 0.6911], ["S", "8j", 0.2186, 0.3329, 0.7103]], "relaxed_in": "r²SCAN", "starting_structure": "a calculated one from the Alexandria database"}, "values": {"magnetic_order": "antiferromagnetic", "kind_of_order_is_decided_in_this_method": true, "net_moment_μB_per_formula_unit": 0.0, "site_moments_μB": {"Mn": [3.66, -3.66], "Cr": [2.7, -2.7], "S2": [0.05, -0.05, 0.02, -0.02]}, "list_of_orders": [{"order": "the ground state's order (spins opposed in all of the Cr–Mn pairs at 3.50 Å, all of the Mn–Mn pairs at 3.59 Å, half at 3.63 Å and all at 6.89 Å)", "energy_meV_per_magnetic_atom": -15.3}, {"order": "spins opposed in all of the Cr–Mn pairs at 3.50 Å, none of the Mn–Mn pairs at 3.59 Å, all at 3.63 Å and all at 6.89 Å", "energy_meV_per_magnetic_atom": -15.1}, {"order": "spins opposed in all of the Cr–Mn pairs at 3.50 Å, none of the Mn–Mn pairs at 3.59 Å, all at 3.63 Å and none at 6.89 Å", "energy_meV_per_magnetic_atom": -15.1}, {"order": "parallel spins", "energy_meV_per_magnetic_atom": 0}, {"order": "Cr opposed to Mn (spins opposed in all of the Cr–Mn pairs at 3.50 Å, none of the Mn–Mn pairs at 3.59 Å, none at 3.63 Å and none at 6.89 Å)", "energy_meV_per_magnetic_atom": 5.4}]}, "ground_state": {"method": "r²SCAN", "program": "dft", "energy_above_hull_meV_per_atom": 22}, "notes_on_the_results": {"notes": ["By their coarse meshes of k-points, the list's energies can be several meV off.", "Spins are opposed in all of the Cr–Mn pairs at 3.48 Å and in all of the Mn–Mn pairs at 3.57 Å. The spins form alternating (1 1 −1) layers, 1.6 Å apart.", "This is the lowest state found from 14 collinear starts. The list's distances and energies, per Mn or Cr atom, are from rougher runs with fewer k-points, on the structure relaxed from parallel spins. With the two compared states relaxed and with the full k-points, this state lies 20 meV per Mn or Cr atom below parallel spins. The list leaves out further states, from −14.5 up.", "In its magnetic order, a distortion strains the crystal by up to 0.4% and shifts atoms by up to 0.03 Å, which is averaged out in the structure that is given. Before that averaging, Mn has 6 S at 2.36 to 2.69 Å.", "Calculated moments can open a gap as narrow as this crystal's in one that is really a metal, as r²SCAN's do in TaSe₂, though a real gap may also be wider."]}}